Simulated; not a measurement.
{"formula": "MgCdZn2Te4", "space_group": "I-42m", "property": "point defect", "of": {"defect": "Cd vacancy"}, "method": {"name": "r²SCAN+rVV10 supercell at one k-point, searched from several starting structures in PBEsol, corrected for its size, and set against HSE06's band edges", "program": "VASP 6.6.1, with our DFT code for the band edges and the permittivity, and pydefect 0.10.1 for the correction", "known_error": "This sort of defect wasn't checked systematically, but donors' levels deeper than 0.1 eV were 0.4 eV from measured ones on average, and anion vacancies' 0.6 eV, and localised holes were up to 0.8 eV too deep; formation energies were 0.5 eV off for Schottky and Frenkel pairs, nearly all in halides, and a like calculation of neutral oxygen vacancies was 0.8 eV off."}, "notes": ["Charges from +4 to −2 were calculated, in a supercell of 48 atoms whose images lie 11.7 Å apart. There, at one mean-value k-point, away from Γ, VASP relaxed 33 defect structures with PBEsol, and then, with r²SCAN+rVV10, the best at each charge that the defect held. A relaxation stops, often at its first step in the second functional, once it is predicted to gain under 4 meV more in the first or 8 meV in the second, and that gain is counted. One that runs out of steps may have up to 50 meV left. The size correction (after Kumagai and Oba) uses a static permittivity of 9.5 to 9.6 by axis.", "At a charge of 0 or above, the vacancy's holes can bond the anions around it in many ways. So further starting structures brought those anions together, or moved one towards the empty site. The most promising new structures, if any, were also relaxed in r²SCAN+rVV10, and count where it finds them clearly lower. A still lower one isn't ruled out.", "The remaining notes are on the crystal's structure and ground state.", "The gap in r²SCAN+rVV10 is typically 20 to 30% too narrow, by our tests.", "With spin–orbit coupling a gap in r²SCAN+rVV10 is usually too narrow, so it needn't be nearer the real one than the gap without."], "caution": "Some of these results are doubtful; see the notes after them.", "values": {"host_band_gap_eV": 2.24, "stable_charges": null, "transition_levels": [{"charges": "+3/+2", "above_valence_band_eV": null, "below_conduction_band_eV": null}, {"charges": "+2/+1", "above_valence_band_eV": null, "below_conduction_band_eV": null}, {"charges": "+1/0", "above_valence_band_eV": null, "below_conduction_band_eV": null}, {"charges": "0/-1", "above_valence_band_eV": null, "below_conduction_band_eV": null}, {"charges": "-1/-2", "above_valence_band_eV": 0.95, "below_conduction_band_eV": 1.29, "kind": "hole localised at the defect"}], "formation_energy_with_fermi_level_at_valence_band_top_eV": {"+3": 2.04, "+2": null, "+1": null, "0": 2.07, "-1": 2.27, "-2": 3.22}, "formation_energy_with_fermi_level_in_mid_gap_eV": 0.98, "growth_for_these_energies": {"favours_the_defect": "most", "chemical_potentials_from_elements_at_0_K_eV": {"Cd": -0.94}, "in_equilibrium_with": ["the phases into which the crystal would decompose, in its place", "solid CdTe from the Materials Project", "solid MgTe from the Materials Project", "solid MgTe₂ from the Materials Project"]}, "opposite_growth": {"chemical_potentials_from_elements_at_0_K_eV": {"Cd": 0.0}, "in_equilibrium_with": ["the phases into which the crystal would decompose, in its place", "elemental Cd"], "adds_to_formation_energy_eV": 0.95}, "unpaired_electrons": {"+3": 1, "0": 0, "-1": 1, "-2": 0}, "capture_of_a_carrier": {"charge_before": -1, "captures": "electron", "zero_phonon_line_eV": 1.29, "relaxation_energy_eV": 0.29, "mean_phonon_energy_meV": 19, "huang_rhys_factor": 15.1, "classical_barrier_to_nonradiative_capture_eV": 0.88, "emission_peak_if_radiative_eV": 1.0, "emission_width_at_300_K_eV": 0.29}}, "structure": {"cell": {"a": 6.249, "c": 12.684}, "sites": [["Mg", "2a", 0, 0, 0], ["Cd", "2b", 0, 0, 0.5], ["Zn", "4d", 0, 0.5, 0.25], ["Te", "8i", 0.2469, 0.2469, 0.134]], "relaxed_in": "r²SCAN+rVV10", "starting_structure": "a calculated one from the Alexandria database"}, "ground_state": {"method": "r²SCAN+rVV10", "program": "our DFT code", "energy_above_hull_meV_per_atom": 17, "magnetic_order": "none"}, "notes_on_the_results": {"notes": ["Aligned by the mean electrostatic potential, HSE06's valence-band top lies 0.25 eV below r²SCAN+rVV10's, and its conduction-band bottom 0.18 eV above r²SCAN+rVV10's, whose gap is 1.81 eV with the supercell's settings. These values leave out spin–orbit coupling, which narrows the ground state's gap by 0.27 eV. Unless it is said below, a deep level stays put while those edges move, so its depth changes by that edge's shift.", "The level (+2/+1) isn't given: a further electron may well be held like the one before it, but this method can't show how deeply. The charge of 0 may not be stable at all, since the state at a charge of +1 may lie lower. The level (0/−1) isn't settled, since if the localised hole comes out too deep, it comes out too near the valence band. The crossing (0/−2) doesn't depend on that, and lies 0.57 eV above the valence-band top. At the level (−1/−2) the hole is localised on a single Te (one with 1 Mg and 2 Zn neighbours). Its energy is taken from the orbital that it empties, in the distorted cell with that orbital filled, since r²SCAN would spread it out, and moves with the valence-band top from r²SCAN to HSE06.", "At a charge of −2, its 4 nearest Te (at first 2.81 Å away) move about 0.25 Å inwards. At a charge of 0, one Te atom nearby moves 1.0 Å towards the site, and then has 1 Zn at 2.67 Å, 1 Mg at 2.80 Å and 1 Te at 2.81 Å, while one other Te atom moves 0.9 Å towards the site. At a charge of +3, with one unpaired electron and 85% of the atoms' spin on four Te, one Te atom nearby moves 2.9 Å, into the empty site, and then has 3 Te at 2.85 to 2.97 Å. At a charge of −1 the defect has the localised hole. 52% of its orbital is on one Te, with 15% on another Te nearby. The first Te's 2 bonds to Zn, of 2.61 Å, lengthen by 0.07 Å, and its bond to Mg, of 2.73 Å, lengthens by 0.10 Å. The Te moves 0.27 Å relative to those neighbours.", "These energies put the crystal 17 meV per atom above its competing phases of other formulas, which is within the functional's error, so it is taken as level with them, which narrows the chemical potentials' range or fixes them.", "At a charge of −1 the defect can capture an electron from the conduction-band bottom, which frees 1.29 eV. The atoms then move, by 4.6 amu^½ Å in mass-weighted distance, and give 0.29 eV to phonons, so the emission peaks at 1.00 eV. Of that relaxation, 0.07 eV is the correction for the cell's size, mostly for the ions' polarisation beyond it. The motion and its forces are only those within the cell. By the forces that set off that motion, the phonons' mean energy is 19 meV, and so the Huang–Rhys factor is 15. That makes the band 0.17 eV wide at half its height in the cold, and 0.29 eV at 300 K. The two states' parabolas cross 0.88 eV up, which is the classical barrier to capture without light. Any error in HSE06's gap passes into these energies. Stiff modes rule the phonons' mean energy, so the Huang–Rhys factor is a lower bound. In our tests in GaN, this method's emission peaks were 0.15 to 0.9 eV too low.", "These further numbers aren't settled. States at a charge of +2 and +1 aren't counted, since this method can't put a further, loosely held hole on the same footing as the trapped first one. If they are counted, then by r²SCAN+rVV10's own states, at +4, +3, +2, +1, 0, −1 and −2, without the trapped one, (+3/+2) lies 0.18 eV inside the valence band, (+2/0) lies 0.11 eV above the valence-band top and the metastable (+2/+1) lies 0.31 eV above the valence-band top. A carrier in a wide orbital is counted from its band edge there, and moves with it from r²SCAN to HSE06. The energy of so spread a hole depends on the cell. At its one k-point, the perfect crystal's highest filled level lies 0.30 eV below the valence-band top.", "There is only a bound on the energy at a charge of +2 and +1, so the levels on either side aren't settled.", "These numbers aren't settled, and are only for information. The charges that came out stable are +3, 0, −1 and −2. With the Fermi level at the valence-band top, the formation energy came out at 4.08 eV or less at a charge of +2 and 6.23 eV or less at +1. A bound isn't a run's energy, but that of the next charge with a weakly bound carrier added. Counted from the valence-band top, the runs put the level (+3/0) at 0.01 eV and the level (0/−1) at 0.20 eV.", "With the Fermi level less than 0.63 eV below the conduction-band bottom its energy is below zero, so it would form until it had pushed the Fermi level back.", "At a charge of +3 it has in effect become Te on Cd's site beside a vacancy of Te. No barrier to that change was calculated, so a plain vacancy may persist, with other levels. Only the nearest neighbours are listed, so longer bonds may be left out."]}, "run_times": {"this_property": ["Our DFT code, r²SCAN single point, 2 runs (8 atoms): 4 s (36 k-points) and 11 s (147 k-points) on 4 vCPUs.", "Our DFT code, r²SCAN single point with band energies, 2 runs (8 atoms, 36 k-points): 6 s (bands at 17 k-points) and 15 s (bands at 39 k-points) on 4 vCPUs (AMD EPYC).", "Our DFT code, HSE06 single point with band energies (8 atoms, 75 k-points, bands at 3 k-points): 95 s on 16 vCPUs (AMD EPYC).", "Our DFT code, r²SCAN single point with band energies (8 atoms, 75 k-points, bands at 4 k-points): 10 s on 4 vCPUs (AMD EPYC).", "Our DFT code, r²SCAN DFPT Γ-point phonons, permittivity and Born charges with their ground state (8 atoms, 75 k-points, 6×6×6 k-mesh for the density and further k-points of its own for the field's response): 44 s on 16 vCPUs (AMD EPYC).", "pydefect, finite-size charge corrections, 42 runs: 2 to 5 s each on 4 vCPUs (AMD EPYC), summing to 2.1 min.", "Its runs, timed or not, include those on the perfect crystal, and any on an element, but not those behind its hull of competing phases."]}}